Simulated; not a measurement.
{"material": "amorphous Ge₂₇As₂₄Se₂₉Te₂₀", "family": "infrared chalcogenide glasses", "design": {"base": "As", "second": "Ge", "second_percent": 27, "third": "Se", "third_percent": 29, "fourth": "Te", "fourth_percent": 20}, "nominal_atomic_percent": {"As": 24.0, "Ge": 27.0, "Se": 29.0, "Te": 20.0}, "method": "One cell of this glass, which learned potentials quenched from the melt and DFT then relaxed. One cell's values scatter about the glass's. The melts were cooled under a load, which was chosen to bring six trial glasses near their measured densities. So fast a quench leaves more disorder than a real glass has, and the composition may really crystallise or unmix. VASP then calculated the cells in r²SCAN+rVV10 at one k-point, without spin. A cell counts as relaxed if no force is over 0.15 eV/Å. A learned potential proposes how the ions follow a strain or a field, and directions in which it slides are pinned. That can leave one cell's modulus a fifth too high. The moduli are Voigt's averages, an upper bound. Neighbours are counted within 0.4 Å of the sum of their covalent radii but not across four-membered rings, and their means are over the atoms. The mean bond length averages each kind of bond's median. The formation energy is from the elements' crystals and molecules, whose runs had their own cutoff and k-meshes, with no correction. The electrons' responses are plain r²SCAN's. The spectrum is of independent electrons on a finer mesh, with the empty bands raised by HSE06's shift. Tauc's line is fitted where α is 100,000 to 400,000 per cm. The index is at 1550 nm, from that spectrum alone. The index leaves out the defects' absorption, below the Tauc gap or under 0.25 eV in r²SCAN. A nearly gapless cell's index can be a fifth from the others'.", "check_against_measurements": {"summary": "Against measurements on chalcogenide films and glasses, this method's mean error, and its root-mean-square error in a change, were: density 3% low and 4% (32 cases, and 1 with no value); Young's modulus 14% low and 20% (32 cases); index 7% high and 11% (18 cases); dielectric constant κ 4% high and 24% (8 cases, and 2 with no value); Tauc gap 22% low and 29% (27 cases). Over amorphous materials of all sorts, they were 1% high and 2% for 50 bond lengths, and 1% high and 13% for 53 coordination numbers. Between like materials the Tauc gap did no better than predicting no change. There were too few cases to judge dielectric constant κ. No formation energy or thermal conductivity was compared.", "properties": {"density": {"bar": "met", "least_change_taken_as_resolved": "10%"}, "Young's modulus": {"bar": "missed, with an error in a change of 20%, against a bar of 13% and 44% for predicting no change", "least_change_taken_as_resolved": "22%"}, "refractive index": {"bar": "missed, with an error in a change of 11%, against a bar of 3.5% and 22% for predicting no change", "least_change_taken_as_resolved": "13%"}, "mean bond length": {"bar": "missed, with an error in a change of 2.7% among films, against a bar of 2% and 22% for predicting no change", "least_change_taken_as_resolved": "4%"}, "mean coordination number": {"bar": "missed, with an error in a change of 13% (15% among films), against a bar of 10% and 69% for predicting no change", "least_change_taken_as_resolved": "17%"}}, "failed": {"Tauc gap, between like materials": "an error in a change of 29%, against a bar of 9% and 24% for predicting no change"}}, "atoms_in_the_cell": {"As": 24, "Ge": 27, "Se": 29, "Te": 20}, "density_g_per_cm3": 4.801, "youngs_modulus_gpa": 22.812, "mean_coordination": 2.76, "mean_bond_length_angstrom": 2.489, "formation_energy_ev_per_atom": -0.037, "static_dielectric_constant": 15.164, "refractive_index": 3.351, "tauc_gap_ev": 0.876, "bulk_modulus_gpa": 16.467, "shear_modulus_gpa": 8.987, "electronic_dielectric_constant": 9.951, "hse06_gap_between_levels_at_gamma_ev": 0.949, "failures": [], "structure_from_the_learned_potential": {"cubic_cell_side_angstrom": 14.279, "positions_angstrom": {"As": [[2.649, 12.032, 7.09], [9.527, 7.643, 2.777], [6.098, 5.389, 11.52], [8.487, 12.421, 12.053], [11.01, 1.409, 5.212], [7.054, 8.151, 8.969], [12.718, 10.662, 0.171], [12.321, 2.307, 12.571], [1.077, 0.952, 3.233], [2.289, 9.755, 13.756], [7.393, 8.53, 1.814], [3.018, 2.23, 2.347], [12.909, 7.598, 8.825], [7.279, 13.628, 4.414], [6.38, 0.993, 2.773], [7.093, 0.566, 9.239], [5.406, 5.45, 1.543], [7.317, 6.55, 0.386], [6.173, 7.511, 12.723], [2.14, 2.356, 6.845], [13.771, 7.222, 1.892], [12.187, 7.917, 6.481], [0.756, 11.098, 0.896], [0.056, 9.651, 8.688]], "Ge": [[4.816, 12.669, 12.876], [12.959, 8.25, 14.058], [2.418, 4.571, 7.963], [1.362, 5.695, 1.271], [10.743, 1.363, 2.65], [0.047, 9.88, 11.12], [11.596, 5.178, 11.642], [13.791, 3.058, 9.399], [0.287, 12.153, 4.318], [2.239, 8.534, 8.444], [8.959, 13.684, 8.066], [13.585, 2.649, 0.372], [9.793, 0.06, 11.294], [8.03, 8.366, 11.351], [8.449, 7.779, 4.949], [3.127, 0.678, 8.486], [8.829, 0.588, 5.899], [8.126, 4.135, 4.862], [10.003, 6.764, 6.557], [10.013, 6.95, 10.826], [9.814, 5.306, 0.531], [11.904, 13.416, 5.164], [9.497, 9.944, 12.823], [0.953, 9.152, 2.438], [9.482, 10.973, 4.31], [5.203, 6.615, 9.628], [6.993, 12.555, 10.157]], "Se": [[2.095, 10.948, 11.716], [0.817, 4.284, 13.735], [0.519, 9.821, 4.697], [7.515, 9.947, 5.148], [14.216, 7.699, 12.106], [0.403, 0.606, 0.906], [4.774, 4.796, 8.094], [11.05, 8.842, 9.66], [7.916, 10.321, 0.389], [1.733, 13.127, 9.102], [10.911, 9.535, 3.054], [10.726, 11.623, 6.209], [2.266, 13.164, 3.469], [8.933, 12.808, 2.891], [9.572, 4.173, 12.714], [1.115, 4.777, 9.923], [11.013, 13.884, 9.299], [3.168, 7.57, 10.43], [5.023, 11.491, 10.784], [13.967, 13.22, 6.332], [12.629, 12.699, 3.003], [10.418, 4.775, 5.281], [8.028, 11.486, 8.327], [3.916, 10.055, 7.692], [3.494, 6.729, 0.407], [14.1, 2.256, 7.179], [8.283, 1.836, 10.847], [4.716, 2.075, 4.09], [10.669, 7.564, 13.761]], "Te": [[2.11, 4.463, 3.432], [7.015, 13.825, 13.654], [13.461, 5.872, 5.451], [1.824, 6.729, 6.452], [6.464, 6.143, 4.807], [5.539, 3.336, 0.0], [12.186, 3.707, 2.265], [11.382, 3.906, 9.25], [7.313, 2.535, 6.721], [4.76, 13.623, 6.972], [8.537, 5.959, 8.621], [11.016, 0.279, 13.548], [3.416, 8.34, 2.694], [4.285, 1.63, 10.646], [3.023, 0.304, 12.659], [12.633, 11.597, 12.025], [3.774, 4.596, 12.495], [14.158, 1.12, 11.127], [8.321, 2.882, 2.481], [4.318, 11.029, 0.532]]}}, "structure_relaxed_by_dft": {"cubic_cell_side_angstrom": 14.383, "positions_angstrom": {"As": [[2.644, 12.119, 7.201], [9.572, 7.721, 2.781], [6.207, 5.474, 11.764], [8.603, 12.501, 12.109], [10.987, 1.427, 5.176], [7.141, 8.081, 8.983], [12.777, 10.68, 0.057], [12.447, 2.394, 12.652], [1.015, 0.986, 3.287], [2.31, 9.703, 13.873], [7.448, 8.646, 1.807], [2.99, 2.264, 2.412], [13.063, 7.539, 8.701], [7.278, 13.745, 4.461], [6.403, 1.006, 2.807], [7.085, 0.558, 9.362], [5.442, 5.536, 1.595], [7.366, 6.652, 0.372], [6.306, 7.678, 12.799], [2.228, 2.445, 6.928], [13.786, 7.203, 2.092], [12.282, 8.077, 6.384], [0.72, 11.059, 0.86], [0.17, 9.544, 8.707]], "Ge": [[4.899, 12.668, 12.985], [13.025, 8.226, 14.193], [2.62, 4.636, 8.045], [1.336, 5.724, 1.421], [10.634, 1.442, 2.607], [0.113, 9.766, 11.162], [11.646, 5.161, 11.695], [13.934, 3.255, 9.403], [0.214, 12.263, 4.322], [2.409, 8.505, 8.457], [8.943, 13.826, 8.131], [13.636, 2.69, 0.412], [9.876, 0.09, 11.349], [8.168, 8.454, 11.335], [8.516, 7.836, 4.984], [3.141, 0.74, 8.621], [8.826, 0.609, 5.947], [8.127, 4.226, 4.999], [10.136, 6.824, 6.547], [10.126, 6.982, 10.797], [9.834, 5.369, 0.495], [11.905, 13.543, 5.12], [9.649, 10.012, 12.865], [0.855, 9.193, 2.502], [9.483, 11.069, 4.32], [5.368, 6.517, 9.735], [7.048, 12.637, 10.252]], "Se": [[2.172, 10.842, 11.794], [0.805, 4.339, 13.96], [0.51, 9.952, 4.752], [7.536, 10.004, 5.155], [0.002, 7.665, 12.294], [0.37, 0.663, 0.944], [4.935, 4.426, 8.588], [11.25, 8.829, 9.646], [8.051, 10.399, 0.345], [1.718, 13.293, 9.171], [10.925, 9.643, 3.067], [10.711, 11.784, 6.212], [2.193, 13.293, 3.501], [8.891, 12.878, 2.897], [9.596, 4.195, 12.788], [1.147, 4.99, 9.882], [11.033, 14.032, 9.294], [3.389, 7.627, 10.47], [5.109, 11.509, 10.902], [13.969, 13.357, 6.316], [12.665, 12.763, 2.986], [10.42, 4.86, 5.149], [8.092, 11.596, 8.399], [3.977, 10.224, 7.882], [3.515, 6.854, 0.594], [14.271, 2.418, 7.2], [8.326, 1.851, 10.931], [4.701, 2.01, 4.158], [10.719, 7.562, 13.792]], "Te": [[2.102, 4.452, 3.564], [7.097, 13.853, 13.727], [13.443, 6.258, 5.024], [2.591, 6.773, 6.527], [6.467, 6.233, 4.993], [5.281, 3.395, 0.068], [12.216, 3.685, 2.321], [11.432, 3.833, 9.314], [7.293, 2.551, 6.787], [4.743, 13.714, 7.079], [8.66, 5.929, 8.594], [11.251, 0.238, 13.522], [3.336, 8.386, 2.857], [4.144, 1.738, 10.856], [3.07, 0.141, 12.794], [12.833, 11.567, 12.005], [3.79, 4.809, 12.595], [14.369, 1.393, 11.196], [8.223, 3.013, 2.582], [4.378, 10.984, 0.51]]}}, "run_times": ["melt and quench on a learned NEP in LAMMPS, and an anneal on PET-MAD-S 1.6, 6 runs (100 atoms): 725 to 911 s each on 4 vCPUs (Intel Xeon).", "r²SCAN+rVV10 relaxation in VASP, 6 runs (100 atoms): 495 to 1,409 s each on 16 vCPUs (AMD EPYC, Intel Xeon).", "r²SCAN response to a field in VASP, 4 runs (100 atoms): 2,068 to 3,346 s each on 16 vCPUs (AMD EPYC, Intel Xeon).", "r²SCAN+rVV10 force constants in VASP, 4 runs (100 atoms): 543 to 619 s each on 16 vCPUs (AMD EPYC, Intel Xeon).", "r²SCAN+rVV10 elastic constants in VASP, 6 runs (100 atoms): 649 to 1,136 s each on 16 vCPUs (AMD EPYC, Intel Xeon).", "HSE06 levels in VASP, 4 runs (100 atoms): 192 to 287 s each on 16 vCPUs (AMD EPYC).", "r²SCAN optical spectrum in VASP, 4 runs (100 atoms): 485 to 1,400 s each on 16 vCPUs (AMD EPYC, Intel Xeon)."]}